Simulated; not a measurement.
{"formula": "PdPtB", "space_group": "P2/m", "property": "plasma frequency and Fermi velocity", "method": {"name": "r²SCAN", "program": "The DFT code and BoltzTraP2 26.3.1", "known_error": "In our tests on 28 metals, its plasma frequencies missed the measured ones by 13% in the median and were mostly too high, most of all in the magnets Fe and FeSn, at 1.7 and 2.6 times the measured."}, "notes": ["BoltzTraP2 interpolated the bands from 700 irreducible k-points. The sums over the Fermi surface are at 300 K, without spin–orbit coupling. The plasma frequency is Drude's, unscreened. All electrons are taken to have one mean free path λ, which isn't calculated. Correlations that make electrons heavier are left out."], "structure": {"cell": {"a": 4.523, "b": 3.205, "c": 5.346, "beta": 91.98}, "sites": [["Pd", "2m", 0.2549, 0, 0.6585], ["Pt", "2n", 0.2479, 0.5, 0.1609], ["B", "1a", 0, 0, 0], ["B", "1h", 0.5, 0.5, 0.5]], "relaxed_in": "r²SCAN", "starting_structure": "a calculated one from the Open Quantum Materials Database"}, "values": {"plasma_frequency_eV": 5.51, "rms_fermi_velocity_1e5_m_per_s": 8.0, "resistivity_times_mean_free_path_1e-16_ohm_m2": 13.5, "lowest_plasma_frequency_eV": 4.34, "highest_plasma_frequency_eV": 6.34, "resistivity_times_mean_free_path_along_best_axis_1e-16_ohm_m2": 9.81, "resistivity_times_mean_free_path_along_worst_axis_1e-16_ohm_m2": 21.0}, "ground_state": {"method": "r²SCAN", "program": "dft", "energy_above_hull_meV_per_atom": 0, "magnetic_order": "none"}, "notes_on_the_results": {"notes": ["The plasma frequency is 6.34 eV at 8° from the normal to the ab plane, 5.66 at 8° from a and 4.34 along b, with a root mean square of 5.51. On their own k-mesh, these sums have 0.23 states per eV and atom at the Fermi level.", "The resistivity times λ is 9.81 × 10⁻¹⁶ Ω m² at 2° from the normal to the ab plane, 13.7 at 2° from a and 21.0 along b, with a harmonic mean of 13.5."]}, "run_times": {"this_property": ["r²SCAN single point with band energies, 2 runs (6 atoms, 540 k-points): 15 s (bands at 253 k-points) and 18 s (bands at 320 k-points) on 4 vCPUs (AMD EPYC).", "r²SCAN single point with band energies (6 atoms, 540 k-points, bands at 700 k-points): 10 s on 16 vCPUs (AMD EPYC).", "BoltzTraP2, band interpolation and Boltzmann transport, 2 runs (6 atoms, 2 bands): 6 s (253 irreducible k-points) and 8 s (700 irreducible k-points) on 4 vCPUs (Intel Xeon).", "Together these used 5.8 vCPU-minutes."]}}